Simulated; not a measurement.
{"series": "decomposition of an adsorbed fragment, as the top layers change (reaction: SiHCl* → SiCl* + H*; crystal: Si; face: (001)-2×1; cover of the other sites: none; site: neighbouring atoms of two dimers in one row, bridged)", "what_changes": "the top layers", "about": "These values are gathered from the members' own records, and the series may have further members that aren't given here. A pair of members is compared in the methods that have both. The methods disagree on it if two put it in opposite orders, each by more than any stated margin, and it's otherwise too close to tell if one is within that margin. Signs are counted likewise. A percentage is null where the mean size is within the margin. Agreement between methods doesn't show that they're right.", "quantities": [{"quantity": "the barrier from the lowest earlier minimum on the surface to the saddle, in eV", "methods_and_checks": ["Plane-wave PAW DFT on slabs in the DFT code, with no zero-point terms. A learned potential proposed the structures, r²SCAN+rVV10 converged them, and any other method is a single point on those. This sort of step missed our check against measurements. Against a barrier that we estimated from the measured lifetime of SiH₃ on Si(001) and an assumed prefactor, with zero-point terms added and the lowest of our mechanisms, r²SCAN+rVV10 was 0.34 eV too low (36% of its size). On the same structures the error was 0.34 eV (37%) in HSE06-D3(BJ), 0.53 eV (56%) in rev-vdW-DF2, 0.40 eV (43%) in RPBE. RPBE has no dispersion term, so can put a state that dispersion binds, as it does a large adsorbed molecule, far too high. The methods' agreement is therefore also counted without it."], "members": [{"member": "the crystal's own, bridging neighbouring atoms of two dimers in one row (Si and Si)", "note": "Its own record lists a doubt.", "r²SCAN+rVV10": 0.88, "HSE06-D3(BJ)": 0.96, "rev-vdW-DF2": 0.6, "RPBE": 0.52}, {"member": "with its top layer of Ge, bridging neighbouring atoms of two dimers in one row (Ge and Ge)", "r²SCAN+rVV10": 0.99, "HSE06-D3(BJ)": 1.03, "rev-vdW-DF2": 0.9, "RPBE": 0.85}], "agreement": {"margin": 0.03, "all methods but RPBE": {"on_each_member's_sign": {"agree": 2, "disagree": 0}, "on_each_pair's_order": {"agree": 1, "disagree": 0}}, "all methods": {"on_each_member's_sign": {"agree": 2, "disagree": 0}, "on_each_pair's_order": {"agree": 1, "disagree": 0}}, "HSE06-D3(BJ) against r²SCAN+rVV10": {"on_each_member's_sign": {"agree": 2, "disagree": 0}, "on_each_pair's_order": {"agree": 1, "disagree": 0}, "mean_difference": 0.06, "mean_absolute_difference_as_percent_of_the_mean_size": 6.4, "mean_absolute_difference_in_changes_between_members_as_percent_of_their_mean_size": 36.4}, "rev-vdW-DF2 against r²SCAN+rVV10": {"on_each_member's_sign": {"agree": 2, "disagree": 0}, "on_each_pair's_order": {"agree": 1, "disagree": 0}, "mean_difference": -0.185, "mean_absolute_difference_as_percent_of_the_mean_size": 19.8, "mean_absolute_difference_in_changes_between_members_as_percent_of_their_mean_size": 172.7}, "RPBE against r²SCAN+rVV10": {"on_each_member's_sign": {"agree": 2, "disagree": 0}, "on_each_pair's_order": {"agree": 1, "disagree": 0}, "mean_difference": -0.25, "mean_absolute_difference_as_percent_of_the_mean_size": 26.7, "mean_absolute_difference_in_changes_between_members_as_percent_of_their_mean_size": 200.0}}}, {"quantity": "the largest rise on the whole way from the reactants to the products, any desorption included, in eV", "methods_and_checks": ["Plane-wave PAW DFT on slabs in the DFT code, with no zero-point terms. A learned potential proposed the structures, r²SCAN+rVV10 converged them, and any other method is a single point on those. This sort of step missed our check against measurements. Against a barrier that we estimated from the measured lifetime of SiH₃ on Si(001) and an assumed prefactor, with zero-point terms added and the lowest of our mechanisms, r²SCAN+rVV10 was 0.34 eV too low (36% of its size). On the same structures the error was 0.34 eV (37%) in HSE06-D3(BJ), 0.53 eV (56%) in rev-vdW-DF2, 0.40 eV (43%) in RPBE. RPBE has no dispersion term, so can put a state that dispersion binds, as it does a large adsorbed molecule, far too high. The methods' agreement is therefore also counted without it."], "members": [{"member": "the crystal's own, bridging neighbouring atoms of two dimers in one row (Si and Si)", "note": "Its own record lists a doubt.", "r²SCAN+rVV10": 0.88, "HSE06-D3(BJ)": 0.96, "rev-vdW-DF2": 0.6, "RPBE": 0.52}, {"member": "with its top layer of Ge, bridging neighbouring atoms of two dimers in one row (Ge and Ge)", "r²SCAN+rVV10": 0.99, "HSE06-D3(BJ)": 1.03, "rev-vdW-DF2": 0.9, "RPBE": 0.85}], "agreement": {"margin": 0.03, "all methods but RPBE": {"on_each_member's_sign": {"agree": 2, "disagree": 0}, "on_each_pair's_order": {"agree": 1, "disagree": 0}}, "all methods": {"on_each_member's_sign": {"agree": 2, "disagree": 0}, "on_each_pair's_order": {"agree": 1, "disagree": 0}}, "HSE06-D3(BJ) against r²SCAN+rVV10": {"on_each_member's_sign": {"agree": 2, "disagree": 0}, "on_each_pair's_order": {"agree": 1, "disagree": 0}, "mean_difference": 0.06, "mean_absolute_difference_as_percent_of_the_mean_size": 6.4, "mean_absolute_difference_in_changes_between_members_as_percent_of_their_mean_size": 36.4}, "rev-vdW-DF2 against r²SCAN+rVV10": {"on_each_member's_sign": {"agree": 2, "disagree": 0}, "on_each_pair's_order": {"agree": 1, "disagree": 0}, "mean_difference": -0.185, "mean_absolute_difference_as_percent_of_the_mean_size": 19.8, "mean_absolute_difference_in_changes_between_members_as_percent_of_their_mean_size": 172.7}, "RPBE against r²SCAN+rVV10": {"on_each_member's_sign": {"agree": 2, "disagree": 0}, "on_each_pair's_order": {"agree": 1, "disagree": 0}, "mean_difference": -0.25, "mean_absolute_difference_as_percent_of_the_mean_size": 26.7, "mean_absolute_difference_in_changes_between_members_as_percent_of_their_mean_size": 200.0}}}, {"quantity": "the reaction energy, in eV", "methods_and_checks": ["Plane-wave PAW DFT on slabs in the DFT code, with no zero-point terms. A learned potential proposed the structures, r²SCAN+rVV10 converged them, and any other method is a single point on those. This sort of step missed our check against measurements. Against a barrier that we estimated from the measured lifetime of SiH₃ on Si(001) and an assumed prefactor, with zero-point terms added and the lowest of our mechanisms, r²SCAN+rVV10 was 0.34 eV too low (36% of its size). On the same structures the error was 0.34 eV (37%) in HSE06-D3(BJ), 0.53 eV (56%) in rev-vdW-DF2, 0.40 eV (43%) in RPBE. RPBE has no dispersion term, so can put a state that dispersion binds, as it does a large adsorbed molecule, far too high. The methods' agreement is therefore also counted without it."], "members": [{"member": "the crystal's own, bridging neighbouring atoms of two dimers in one row (Si and Si)", "note": "Its own record lists a doubt.", "r²SCAN+rVV10": -0.41, "HSE06-D3(BJ)": -0.38, "rev-vdW-DF2": -0.59, "RPBE": -0.49}, {"member": "with its top layer of Ge, bridging neighbouring atoms of two dimers in one row (Ge and Ge)", "r²SCAN+rVV10": -0.24, "HSE06-D3(BJ)": -0.2, "rev-vdW-DF2": -0.2, "RPBE": -0.09}], "agreement": {"margin": 0.03, "all methods but RPBE": {"on_each_member's_sign": {"agree": 2, "disagree": 0}, "on_each_pair's_order": {"agree": 1, "disagree": 0}}, "all methods": {"on_each_member's_sign": {"agree": 2, "disagree": 0}, "on_each_pair's_order": {"agree": 1, "disagree": 0}}, "HSE06-D3(BJ) against r²SCAN+rVV10": {"on_each_member's_sign": {"agree": 2, "disagree": 0}, "on_each_pair's_order": {"agree": 1, "disagree": 0}, "mean_difference": 0.035, "mean_absolute_difference_as_percent_of_the_mean_size": 10.8, "mean_absolute_difference_in_changes_between_members_as_percent_of_their_mean_size": 5.9}, "rev-vdW-DF2 against r²SCAN+rVV10": {"on_each_member's_sign": {"agree": 2, "disagree": 0}, "on_each_pair's_order": {"agree": 1, "disagree": 0}, "mean_difference": -0.07, "mean_absolute_difference_as_percent_of_the_mean_size": 33.8, "mean_absolute_difference_in_changes_between_members_as_percent_of_their_mean_size": 129.4}, "RPBE against r²SCAN+rVV10": {"on_each_member's_sign": {"agree": 2, "disagree": 0}, "on_each_pair's_order": {"agree": 1, "disagree": 0}, "mean_difference": 0.035, "mean_absolute_difference_as_percent_of_the_mean_size": 35.4, "mean_absolute_difference_in_changes_between_members_as_percent_of_their_mean_size": 135.3}}}]}